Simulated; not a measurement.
{"formula": "Ce(SeO3)2", "space_group": "P2_1/c", "property": "electric field gradients and quadrupole couplings", "method": {"name": "r²SCAN", "program": "dft", "known_error": "In our tests on 74 crystals, 83 quadrupole couplings of various elements lay typically 10% from the measured ones, and within 25% four times in five, though small ones can be far off."}, "notes": ["The gradients are for atoms at rest. Vzz is the tensor's principal value of largest size. A coupling is the size of eQVzz/h, for the isotope's tabulated quadrupole moment Q (Stone, IAEA, INDC(NDS)-0833, 2021). A site's number counts its element's sites in the structure's order.", "Spin–orbit coupling is left out, which can move the gradients at and beside Ce. In our tests it moved some heavy elements' by next to nothing, and Bi's in Bi₂Se₃ by over half.", "The remaining notes are on the crystal's structure and ground state.", "The gap in r²SCAN is typically 20 to 30% too narrow, by our tests."], "caution": "The crystal's structure or ground state is in some doubt; see the notes after the results.", "values": {"sites": {"Ce": {"Vzz_1e21_V_per_m2": 7.55, "asymmetry": 0.58}, "Se1": {"Vzz_1e21_V_per_m2": -35.7, "asymmetry": 0.18}, "Se2": {"Vzz_1e21_V_per_m2": -35.3, "asymmetry": 0.09}, "O1": {"Vzz_1e21_V_per_m2": 13.1, "asymmetry": 0.22, "Vzz_axis": "towards a neighbouring Se", "isotope": "17O", "quadrupole_coupling_size_MHz": 8.1, "highest_NQR_line_MHz": 2.41}, "O2": {"Vzz_1e21_V_per_m2": 13.2, "asymmetry": 0.12, "Vzz_axis": "towards a neighbouring Se", "isotope": "17O", "quadrupole_coupling_size_MHz": 8.2, "highest_NQR_line_MHz": 2.45}, "O3": {"Vzz_1e21_V_per_m2": 13.6, "asymmetry": 0.07, "Vzz_axis": "towards a neighbouring Se", "isotope": "17O", "quadrupole_coupling_size_MHz": 8.42, "highest_NQR_line_MHz": 2.52}, "O4": {"Vzz_1e21_V_per_m2": 13.4, "asymmetry": 0.24, "Vzz_axis": "towards a neighbouring Se", "isotope": "17O", "quadrupole_coupling_size_MHz": 8.28, "highest_NQR_line_MHz": 2.46}, "O5": {"Vzz_1e21_V_per_m2": 13.1, "asymmetry": 0.02, "Vzz_axis": "towards a neighbouring Se", "isotope": "17O", "quadrupole_coupling_size_MHz": 8.09, "highest_NQR_line_MHz": 2.43}, "O6": {"Vzz_1e21_V_per_m2": 13.2, "asymmetry": 0.09, "Vzz_axis": "towards a neighbouring Se", "isotope": "17O", "quadrupole_coupling_size_MHz": 8.2, "highest_NQR_line_MHz": 2.46}}}, "structure": {"cell": {"a": 7.079, "b": 10.745, "c": 8.638, "beta": 125.59}, "sites": [["Ce", "4e", 0.247, 0.0962, 0.4875], ["Se", "4e", 0.1891, 0.7154, 0.9283], ["Se", "4e", 0.2843, 0.0725, 0.0688], ["O", "4e", 0.0041, 0.6011, 0.9095], ["O", "4e", 0.0534, 0.7431, 0.1988], ["O", "4e", 0.1558, 0.0873, 0.1852], ["O", "4e", 0.3861, 0.6062, 0.9579], ["O", "4e", 0.4117, 0.2155, 0.1166], ["O", "4e", 0.4775, 0.0187, 0.7865]], "relaxed_in": "r²SCAN", "starting_structure": "a calculated one from the Materials Project"}, "ground_state": {"method": "r²SCAN", "program": "dft", "energy_above_hull_meV_per_atom": 0, "magnetic_order": "none"}, "notes_on_the_results": {"notes": ["By Löwdin's projections, O3's p orbital along the axis of Vzz holds 1.39 electrons, and the two across it 1.77 each on average; O4's p orbital along the axis of Vzz holds 1.39 electrons, and the two across it 1.75 each on average; O6's p orbital along the axis of Vzz holds 1.39 electrons, and the two across it 1.76 each on average. These counts move charge from anions to cations, so they compare only between sites with like neighbours, and to about 0.03 electron. In our tests such counts followed large changes of a gradient, but not always those of about 10%.", "The remaining notes are on the crystal's structure and ground state.", "Learned potentials relaxed some other structures of this formula and put them higher, and DFT didn't calculate them, so one may still be lower."]}, "run_times": {"this_property": ["r²SCAN single point with electric field gradients (36 atoms, 90 k-points): 39 s on 16 vCPUs (AMD EPYC).", "r²SCAN single point (36 atoms, 90 k-points): 48 s on 16 vCPUs (AMD EPYC).", "Together these used 23 vCPU-minutes."]}}